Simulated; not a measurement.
{"formula": "La2PN4", "space_group": "Pnma", "property": "plasma frequency and Fermi velocity", "method": {"name": "r²SCAN", "program": "The DFT code and BoltzTraP2 26.3.1", "known_error": "In our tests on 28 metals, its plasma frequencies missed the measured ones by 13% in the median and were mostly too high, most of all in the magnets Fe and FeSn, at 1.7 and 2.6 times the measured."}, "notes": ["BoltzTraP2 interpolated the bands from 246 irreducible k-points. The sums over the Fermi surface are at 300 K, without spin–orbit coupling. The plasma frequency is Drude's, unscreened. All electrons are taken to have one mean free path λ, which isn't calculated. Correlations that make electrons heavier are left out.", "These are the figures of the magnetic order that is given, and can change much with that order."], "caution": "The crystal's structure or ground state is in some doubt; see the notes after the results.", "values": {"plasma_frequency_eV": 1.4, "rms_fermi_velocity_1e5_m_per_s": 1.54, "resistivity_times_mean_free_path_1e-16_ohm_m2": 41.6, "lowest_plasma_frequency_eV": 1.1, "highest_plasma_frequency_eV": 1.66, "resistivity_times_mean_free_path_along_best_axis_1e-16_ohm_m2": 29.8, "resistivity_times_mean_free_path_along_worst_axis_1e-16_ohm_m2": 65.3, "spin_polarisation_of_current_percent": -65}, "structure": {"cell": {"a": 7.135, "b": 5.648, "c": 9.781}, "sites": [["La", "4c", -0.0016, 0.25, 0.1959], ["La", "4c", 0.3426, 0.25, 0.9195], ["P", "4c", 0.2742, 0.25, 0.5799], ["N", "4c", 0.0029, 0.25, 0.9259], ["N", "4c", 0.1759, 0.25, 0.4276], ["N", "8d", 0.2018, 0.0132, 0.6577]], "relaxed_in": "r²SCAN", "starting_structure": "a calculated one from the Alexandria database"}, "ground_state": {"method": "r²SCAN", "program": "dft", "energy_above_hull_meV_per_atom": 26, "magnetic_order": "ferromagnetic", "kind_of_order_is_decided_in_this_method": false}, "notes_on_the_results": {"notes": ["The plasma frequency is 1.66 eV along a, 1.38 along b and 1.10 along c, with a root mean square of 1.40.", "The resistivity times λ is 29.8 × 10⁻¹⁶ Ω m² along a, 43.0 along b and 65.3 along c, with a harmonic mean of 41.6.", "The mean plasma frequency is 0.59 eV for the majority spin and 1.27 eV for the minority spin, which add in squares. In these sums the two spins have 0.08 and 0.36 states per eV and atom, with root-mean-square velocities of 1.50 and 1.55 × 10⁵ m/s. With one relaxation time, the current's spin polarisation is 65%, in favour of the minority spin.", "The remaining notes are on the crystal's structure and ground state.", "The magnetic order is undecided, since the lowest states are too close to rank with confidence. DFT often gives a metal weak moments that the real one lacks, so this one's may not be real.", "The ground state's Fermi level lies about 0.7 eV below a gap of about 2.4 eV, with 4 holes between them for every 28 atoms."]}, "run_times": {"this_property": ["r²SCAN single point with band energies, 5 runs (28 atoms, 256 k-points, spin-polarised): from 59 s (bands at 45 k-points) to 2.4 min (bands at 320 k-points) on 16 vCPUs (AMD EPYC), summing to 8.1 min.", "BoltzTraP2, band interpolation and Boltzmann transport, 3 runs (28 atoms, 20 bands): from 3 s (45 irreducible k-points) to 5 s (105 irreducible k-points) on 4 vCPUs (Intel Xeon), summing to 12 s.", "Together these used 2.2 vCPU-hours."]}}